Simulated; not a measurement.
{"formula": "LiDyS2", "space_group": "R-3m", "property": "relaxed structure and formation energy", "method": {"name": "r²SCAN", "program": "our DFT code", "known_error": "On compounds of trivalent lanthanides with 4f in the core in our tests, it missed measured volumes by 1.5% and five formation enthalpies by 0.1 eV per atom on average. Its competing phases and elements may have used one too. Put on one zero, their energies agreed within 0.13 meV per atom in nine of ten, but about one magnetic run in fifty ended in another state."}, "notes": ["A learned potential took the relaxation's first steps, and DFT finished it. No distortion of lower symmetry was looked for, except any that an order of spins or orbitals brings, so the crystal may be unstable against one.", "The hull is built from a list of measured and predicted phases of these elements, in the same method. Most of those were relaxed by a learned potential and then loosely by DFT, which in a few left the potential's cell as it was.", "Dy is calculated as trivalent, with its 4f electrons held in the core, so their moment and levels are left out. Its PAW file is pslibrary's, regenerated with an added f projector that was set by agreement with VASP.", "Holding 4f in the core leaves false steps in formation energy from one lanthanide to the next. The energy above the hull mostly cancels these steps. A frozen 4f shell overstates the lanthanides' contraction. In our r²SCAN tests against measured cells, insulators' volumes were typically 2% too large with Pr or Nd and 1 to 2% too small with Dy to Tm, against 0.5% too large with Y, La or Lu.", "The gap in r²SCAN is usually too narrow, but the 4f levels that are left out, above all Pr's and Tb's, can really lie inside a wide gap, and make the real one narrower still."], "structure": {"cell": {"a": 3.903, "c": 18.51}, "sites": [["Li", "3a", 0, 0, 0], ["Dy", "3b", 0, 0, 0.5], ["S", "6c", 0, 0, 0.2498]], "relaxed_in": "r²SCAN", "before_relaxation": {"source": "a calculated one from the Materials Project", "space_group": "R-3m", "cell": {"a": 3.899, "c": 18.417}, "sites": [["Li", "3a", 0, 0, 0], ["Dy", "3b", 0, 0, 0.5], ["S", "6c", 0, 0, 0.2502]]}}, "values": {"formation_energy_eV_per_atom": -2.126, "energy_above_hull_meV_per_atom": 0, "band_gap_eV": 2.33, "gap_is_direct": false, "least_direct_gap_eV": 3.34, "density_g_per_cm3": 4.76, "volume_Å3_per_atom": 20.35, "magnetic_order_without_4f_moments": "none", "dimensions_of_bonding": 3, "is_polar": false, "nearest_neighbours_Å": {"Dy–S": 2.73, "Li–S": 2.73}, "neighbours": {"Li": "6 S at 2.73 Å [LiS₆ octahedron]", "Dy": "6 S at 2.73 Å [DyS₆ octahedron]", "S": "3 Dy at 2.73 Å and 3 Li at 2.73 Å"}, "shortest_distances_of_other_pairs_Å": {"Li–Dy": 3.82, "Li–Li": 3.9, "Dy–Dy": 3.9}, "lowest_mixture_of_other_formulas": [{"formula": "Dy2S3", "space_group": "Ia-3", "share_of_atoms": 0.625, "formation_energy_eV_per_atom": -2.412, "structure_is_by_analogy": true}, {"formula": "Li2S", "space_group": "Fm-3m", "share_of_atoms": 0.375, "formation_energy_eV_per_atom": -1.511, "structure_is_from": "the Materials Project"}], "energy_above_that_mixture_meV_per_atom": -52}, "notes_on_the_results": {"notes": ["Through its 6 S, Li shares edges with 6 Li and 6 Dy, and corners with 6 Dy. Through its 6 S, Dy shares edges with 6 Li and 6 Dy, and corners with 6 Li.", "The formation energy is relative to bcc Li, hcp Dy (taken without spin, though weak 5d moments would lower that metal by about 20 meV per atom in r²SCAN with 4f frozen) and orthorhombic S₈.", "Only estimates put some other structures of this formula higher, so one may still be lower. They rest partly on a stored DFT result in VASP's r²SCAN, shifted by a fit to the scale of our DFT code's r²SCAN, and partly on a structure that a learned potential relaxed, and DFT didn't. The nearest are in space groups I4_1/amd and P6_3/mmc, and are estimated to lie about 5 and 55 meV per atom higher.", "The relaxed crystal is itself among the listed phases, one from the Materials Project, and the Materials Project or the COD lists a sample in its space group.", "No moments survive from a start with parallel spins.", "The band gap is indirect, from a point near k = (0.05, 0.05, 0.01) to the zone-boundary point k = (0, 0.5, 1). The least direct gap lies at the zone-boundary point k = (0, 0.5, 1). Here k is in the reciprocal axes of the conventional cell."]}, "run_times": {"relaxation_and_ground_state": ["The learned potential PET-OMat, first guess at the structure, which DFT may not use (4 atoms): 11 s on 4 vCPUs (Intel Xeon).", "Our DFT code, r²SCAN single point, 2 runs (4 atoms): 5 s (108 k-points, spin-polarised) and 6 s (500 k-points) on 4 vCPUs (AMD EPYC).", "Our DFT code, r²SCAN relaxation (4 atoms, 108 k-points, 6 steps): 10 s on 4 vCPUs (AMD EPYC).", "Our DFT code, r²SCAN single point with band energies, 4 runs (4 atoms, 108 k-points): from 5 s (bands at 16 k-points) to 6 s (bands at 88 k-points) on 4 vCPUs (AMD EPYC), summing to 21 s.", "Together these used 3.5 vCPU-minutes."]}}